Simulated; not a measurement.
{"formula": "C28H20Br2HgN8O2", "space_group": "P-1", "property": "point defect", "of": {"defect": "O vacancy"}, "method": {"name": "r²SCAN+rVV10 supercell at one k-point, searched from several starting structures in PBEsol, corrected for its size, and set against HSE06's band edges", "program": "VASP 6.6.1, with our DFT code for the band edges and the permittivity, and pydefect 0.10.1 for the correction", "known_error": "Seven anion vacancies' levels were 0.6 eV from measured ones on average; formation energies were 0.5 eV off for Schottky and Frenkel pairs, nearly all in halides, and a like calculation of neutral oxygen vacancies was 0.8 eV off."}, "notes": ["Charges from +2 to −2 were calculated, in a supercell of 183 atoms whose images lie 11.4 Å apart. There, at one mean-value k-point, away from Γ, VASP relaxed seven defect structures with PBEsol, and then, with r²SCAN+rVV10, the best at each charge that the defect held. A relaxation stops, often at its first step in the second functional, once it is predicted to gain under 4 meV more in the first or 8 meV in the second, and that gain is counted. One that runs out of steps may have up to 50 meV left. The size correction (after Kumagai and Oba) uses a static permittivity of 3.6 to 5.6 by axis.", "The remaining notes are on the crystal's structure and ground state.", "The gap in r²SCAN+rVV10 is typically 20 to 30% too narrow, by our tests."], "caution": "Some of these results are doubtful; see the notes after them.", "values": {"stable_charges": null, "transition_levels": null, "formation_energy_with_fermi_level_at_valence_band_top_eV": null, "formation_energy_with_fermi_level_in_mid_gap_eV": null}, "structure": {"cell": {"a": 3.8, "b": 12.009, "c": 14.173, "alpha": 99.27, "beta": 90.89, "gamma": 90.61}, "sites": [["Hg", "1a", 0, 0, 0], ["C", "2i", -0.0024, 0.8959, 0.6616], ["C", "2i", 0.0158, 0.5637, 0.8015], ["C", "2i", 0.0369, 0.4776, 0.7216], ["C", "2i", 0.0421, 0.3037, 0.5709], ["C", "2i", 0.0741, 0.0953, 0.2415], ["C", "2i", 0.1016, 0.6321, 0.2733], ["C", "2i", 0.1281, 0.2075, 0.4042], ["C", "2i", 0.1332, 0.458, 0.1156], ["C", "2i", 0.1922, 0.4943, 0.6354], ["C", "2i", 0.1998, 0.4078, 0.5597], ["C", "2i", 0.1856, 0.0793, 0.7841], ["C", "2i", 0.2459, 0.6524, 0.1865], ["C", "2i", 0.2612, 0.5671, 0.1095], ["C", "2i", 0.2711, 0.0676, 0.6877], ["O", "2i", 0.3143, 0.2773, 0.3738], ["N", "2i", 0.0174, 0.2131, 0.4955], ["N", "2i", 0.0203, 0.9971, 0.8191], ["N", "2i", 0.1011, 0.717, 0.3494], ["N", "2i", 0.177, 0.9758, 0.6264], ["H", "2i", 0.1246, 0.8547, 0.4912], ["H", "2i", 0.1226, 0.6467, 0.7965], ["H", "2i", 0.1495, 0.3911, 0.0546], ["H", "2i", 0.2079, 0.1627, 0.2131], ["H", "2i", 0.2536, 0.1546, 0.8344], ["H", "2i", 0.3055, 0.5762, 0.63], ["H", "2i", 0.3144, 0.4175, 0.4924], ["H", "2i", 0.3432, 0.7363, 0.1818], ["H", "2i", 0.3736, 0.5843, 0.0435], ["H", "2i", 0.4214, 0.1331, 0.661], ["Br", "2i", 0.5657, 0.1709, 0.0259]], "relaxed_in": "r²SCAN+rVV10", "starting_structure": "a measured one from the Crystallography Open Database"}, "ground_state": {"method": "r²SCAN+rVV10", "program": "our DFT code", "energy_above_hull_meV_per_atom": 231, "magnetic_order": "none"}, "notes_on_the_results": {"notes": ["The band edges are HSE06's, by our DFT code, 2.5 eV apart. Aligned by the mean electrostatic potential, HSE06's valence-band top lies 0.26 eV below r²SCAN+rVV10's, and its conduction-band bottom 0.41 eV above r²SCAN+rVV10's, whose gap is 1.83 eV with the supercell's settings. These values leave out spin–orbit coupling, which hardly changes the ground state's gap. Unless it is said below, a deep level stays put while those edges move, so its depth changes by that edge's shift.", "The defect's levels aren't settled, since at a charge of +1 a run didn't finish or didn't settle.", "The study goes on without counting those runs of the defect, so none of the numbers below is settled. That leaves no calculated state at a charge of +1, though one there may be stable. It may lie far lower, so any formation energy below may be far too high, and any charge beyond those that were calculated is a guess. The states that are counted give no level in the gap.", "At a charge of 0, its nearest C (at first 1.23 Å away) moves about 0.05 Å inwards.", "Formation energy, not settled: 1.77 eV with the Fermi level in mid-gap (1.77 eV at the valence-band top and 1.77 eV at the conduction-band bottom), with a chemical potential, counted from the element at 0 K, of −2.56 eV for O, in equilibrium with elemental C, solid NH₃ from the Materials Project, solid C₃H₆N₆ and solid NH₄CH₂O₂N from the Materials Project. By these energies the crystal can't form from Br₂, H₂, N₂ and O₂ at 1000 K and 1 bar (−1.08 eV for Br, −0.71 eV for H, −1.03 eV for N and −1.10 eV for O), so, of the growths that its competing phases allow, the one that needs the least of those gases is taken, whether or not it is the best. These energies put the crystal 231 meV per atom above its competing phases of other formulas, so it is taken as level with them, which narrows the chemical potentials' range or fixes them.", "At a charge of +1 at least one starting structure didn't settle, or rearranged the whole cell, and is left out.", "The remaining notes are on the crystal's structure and ground state.", "The crystal's relaxation moved far from the starting structure.", "Its volume ends 7% smaller than in the measured structure from which it began. The calculation leaves out thermal and zero-point expansion."]}, "run_times": {"this_property": ["Our DFT code, r²SCAN single point, 2 runs (61 atoms): 10 s (16 k-points) and 21 s (72 k-points) on 16 vCPUs.", "Our DFT code, r²SCAN single point with band energies, 3 runs (61 atoms): from 17 s (16 k-points, bands at 30 k-points) to 30 s (16 k-points, bands at 71 k-points) on 16 vCPUs, summing to 73 s.", "Our DFT code, HSE06 single point with band energies (61 atoms, 20 k-points, bands at 2 k-points): 9.7 min on 32 vCPUs (Intel Xeon).", "Our DFT code, r²SCAN DFPT Γ-point phonons, permittivity and Born charges with their ground state (61 atoms, 24 k-points, further k-points of its own for the field's response): 3.3 min on 16 vCPUs (AMD EPYC).", "Our DFT code, r²SCAN DFPT Γ-point phonons with their ground state (61 atoms, 108 k-points): 51 min on 16 vCPUs (Intel Xeon).", "pydefect, finite-size charge corrections, 5 runs: 2 s each on 4 vCPUs (AMD EPYC), summing to 10 s.", "Its runs, timed or not, include those on the perfect crystal, and any on an element, but not those behind its hull of competing phases."]}}